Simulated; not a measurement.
{"formula": "SrMgPt2Sn", "space_group": "I-4m2", "property": "orbital make-up of the electronic states", "method": {"name": "r²SCAN, with Löwdin's projections of the states", "program": "our DFT code", "known_error": "In our tests on 61 crystals, our DFT code and VASP agreed within 0.05 eV on a centre and 1 point on a share nine times in ten, but another choice of orbitals often changes a share by 10 to 60% of itself, and typically moves a centre by 0.1 eV, or by 0.3 for an early metal's d and 0.7 for a metal's p."}, "notes": ["Our DFT code projects the states on free atoms' orbitals, made orthogonal by Löwdin's method, and our own script averages over energy, so counts and shares are approximate.", "A shell's centre is the mean energy of the middle 80% of its filled states, over all its element's atoms, and its marks are the means around their 10% and 90% points. Its count includes its share of the bonds, so a formally empty shell has one too.", "Energies are from the Fermi level, and states are counted down to −12 eV, or −17 for Sn 5s and Sn 5p. A shell may have gaps between its marks, so its centre is a mean and needn't be a level. Weight in a distant band can pull a mark far out, and the centre too.", "Densities of states are of both spins, and are converged to about 5%, except beside narrow peaks and in dips. Those at the Fermi level are averaged over about 0.1 eV, so beside a steep edge they take in its tail.", "The rest of the states lies in shells that aren't named, such as most elements' outer s, or in no orbital, as between the atoms. Most metals' empty p shells aren't projected on, so their neighbours' counts and shares take in part of that weight.", "The empty d shell of Sr is projected on for the shares, and not for the counts.", "The d shell of Sr is wide enough to take in part of the neighbours' states, so its weight at the Fermi level can be too high.", "These states are calculated without spin–orbit coupling, which would split Pt 5d and Sn 5p."], "structure": {"cell": {"a": 4.36, "c": 11.678}, "sites": [["Sr", "2a", 0, 0, 0], ["Mg", "2c", 0, 0.5, 0.25], ["Pt", "4e", 0, 0, 0.3867], ["Sn", "2d", 0, 0.5, 0.75]], "relaxed_in": "r²SCAN", "starting_structure": "a calculated one from the Alexandria database"}, "values": {"filled_shells": {"Pt 5d": {"electrons_per_atom": 9.3, "centre_eV": -3.32, "lower_mark_eV": -4.5, "upper_mark_eV": -2.0}, "Sn 5s": {"electrons_per_atom": 1.6, "centre_eV": -7.83, "lower_mark_eV": -9.4, "upper_mark_eV": -1.9}, "Sn 5p": {"electrons_per_atom": 3.2, "centre_eV": -3.49, "lower_mark_eV": -5.8, "upper_mark_eV": -0.4}}, "states_at_the_fermi_level_per_eV_per_atom": 0.43, "mean_states_per_eV_per_atom_in_ranges_from_the_fermi_level": {"−1.5 to 0 eV": 0.4, "−0.3 to 0 eV": 0.44, "0 to 0.3 eV": 0.44, "0 to 1.5 eV": 0.46}, "shares_at_the_fermi_level_percent": {"Sn 5p": 30, "Pt 5d": 26, "Sr 4d": 17, "Sn 5s": 3, "the rest": 25}, "states_at_the_fermi_level_per_eV_per_atom_of_its_element": {"Sr 4d": 0.37, "Pt 5d": 0.28, "Sn 5s": 0.062, "Sn 5p": 0.64}}, "ground_state": {"method": "r²SCAN", "program": "our DFT code", "energy_above_hull_meV_per_atom": 48, "magnetic_order": "none"}, "notes_on_the_results": {"notes": ["Within 1.5 eV of the Fermi level the density of states, per eV and atom and averaged over about 0.1 eV, is highest (0.55) at +0.85 eV. Within 1.5 eV of the Fermi level it is lowest (0.29) at −0.90 eV."]}, "run_times": {"this_property": ["Our DFT code, r²SCAN single point with density of states, 2 runs (5 atoms, 9×9×9 k-mesh, 16×16×16 k-mesh for the density of states): 66 s each on 4 vCPUs (AMD EPYC).", "Of these, the runs added for the analysis of the shells (methods run: r²SCAN) used 4.4 vCPU-minutes.", "Of these, the runs added for the analysis of the Fermi level (methods run: r²SCAN) used 4.4 vCPU-minutes.", "A calculation may also rest on runs that weren't added for it."]}}